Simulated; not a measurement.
{"formula": "Sr2SiS4", "space_group": "Pnma", "property": "electric field gradients and quadrupole couplings", "method": {"name": "r²SCAN", "program": "dft", "known_error": "In our tests on 74 crystals, 83 quadrupole couplings of various elements lay typically 10% from the measured ones, and within 25% four times in five, though small ones can be far off."}, "notes": ["The gradients are for atoms at rest. Vzz is the tensor's principal value of largest size. A coupling is the size of eQVzz/h, for the isotope's tabulated quadrupole moment Q (Stone, IAEA, INDC(NDS)-0833, 2021). A site's number counts its element's sites in the structure's order.", "The remaining notes are on the crystal's structure and ground state.", "The gap in r²SCAN is typically 20 to 30% too narrow, by our tests."], "caution": "Some of these results are doubtful; see the notes after them.", "structure": {"cell": {"a": 8.485, "b": 6.669, "c": 12.085}, "sites": [["Sr", "4c", 0.0214, 0.25, 0.1713], ["Sr", "4c", 0.3764, 0.25, 0.9327], ["Si", "4c", 0.2765, 0.25, 0.5728], ["S", "4c", 0.0229, 0.25, 0.9139], ["S", "4c", 0.1933, 0.25, 0.4069], ["S", "8d", 0.1748, 0.506, 0.6456]], "relaxed_in": "r²SCAN", "starting_structure": "a calculated one from the Open Quantum Materials Database"}, "values": {"sites": {"Sr1": {"Vzz_1e21_V_per_m2": -5.4, "asymmetry": 0.44, "isotope": "87Sr", "quadrupole_coupling_size_MHz": 39.8, "highest_NQR_line_MHz": 6.53}, "Sr2": {"Vzz_1e21_V_per_m2": 2.98, "asymmetry": 0.7, "isotope": "87Sr", "quadrupole_coupling_size_MHz": 22.0, "highest_NQR_line_MHz": 3.51}, "Si": {"Vzz_1e21_V_per_m2": -0.79, "asymmetry": 0.82}, "S1": {"Vzz_1e21_V_per_m2": 10.1, "asymmetry": 0.04, "Vzz_axis": "towards a neighbouring Si", "isotope": "33S", "quadrupole_coupling_size_MHz": 16.9, "highest_NQR_line_MHz": 8.45}, "S2": {"Vzz_1e21_V_per_m2": 9.35, "asymmetry": 0.07, "Vzz_axis": "towards a neighbouring Si", "isotope": "33S", "quadrupole_coupling_size_MHz": 15.7, "highest_NQR_line_MHz": 7.85}, "S3": {"Vzz_1e21_V_per_m2": 8.9, "asymmetry": 0.22, "Vzz_axis": "towards a neighbouring Si", "isotope": "33S", "quadrupole_coupling_size_MHz": 14.9, "highest_NQR_line_MHz": 7.53}}}, "ground_state": {"method": "r²SCAN", "program": "dft", "energy_above_hull_meV_per_atom": 46, "magnetic_order": "none"}, "notes_on_the_results": {"notes": ["By Löwdin's projections, S1's p orbital along the axis of Vzz holds 1.38 electrons, and the two across it 1.70 each on average; S2's p orbital along the axis of Vzz holds 1.39 electrons, and the two across it 1.69 each on average; S3's p orbital along the axis of Vzz holds 1.39 electrons, and the two across it 1.69 each on average. These counts move charge from anions to cations, so they compare only between sites with like neighbours, and to about 0.03 electron. In our tests such counts followed large changes of a gradient, but not always those of about 10%.", "Where the asymmetry is near 1, Vzz's sign and axis say little.", "The remaining notes are on the crystal's structure and ground state.", "The crystal lies 46 meV per atom above another structure of this formula, one from the Materials Project in space group P2_1/m."]}, "run_times": {"this_property": ["r²SCAN single point with electric field gradients (28 atoms, 72 k-points): 12 s on 16 vCPUs (AMD EPYC).", "r²SCAN single point (28 atoms, 72 k-points): 17 s on 16 vCPUs (AMD EPYC).", "Together these used 7.7 vCPU-minutes."]}}